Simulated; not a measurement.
{"material": "amorphous Ba₀.₇Hf₀.₃O₀.₇₉N₀.₃₄ on 4H-SiC", "family": "amorphous insulators on GaN and silicon carbide", "design": {"channel": "4H-SiC", "host": "Ba", "guest": "Hf", "share": 0.3, "nitrogen": 0.3}, "what": "one periodic stack of amorphous Ba₀.₇Hf₀.₃O₀.₇₉N₀.₃₄ and 4H-SiC(0001), with two interfaces", "formula": "Ba30Hf13C120H24N18O41Si120", "method": "Quenched from the melt with the learned potential PET-MAD, and partly relaxed in r²SCAN with the channel's inner planes held. The barriers use this stack's line-up, HSE06 edges for the channel, and dielectric-dependent PBE0 edges for the vibrating glass. The channel is two mirrored halves, whose backs are capped with hydrogen and face each other across a gap.", "check_against_measurements": {"summary": "Barriers for holes were compared with 18 photoemission values from three groups, mostly of simple oxides on GaN. A change of insulator within one group's values was 0.63 eV off, against 1.03 eV for predicting no change, but among the metal oxides alone it was hardly better than predicting no change. Barriers for electrons failed the same check (1.6 eV off, no better than no change), and oxynitrides, the interface's own dipole and the other properties are unchecked.", "properties": {"barrier for holes": {"bar": "missed, with an error in a change of 0.63 eV, where 0.5 was allowed and predicting no change gives 1.03", "least_change_taken_as_resolved": "0.65 eV"}}, "failed": {"barrier for electrons": "an error in a change of 1.63 eV, against a bar of 0.50 and 1.60 for predicting no change"}}, "known_limit": "Against 12 measured cases on GaN and SiC, ten of this method's conduction edges were within about 0.8 eV, as often high as low. MgO's was about 3 eV too low, and that of an oxide of Al and Ti 1.5 eV too high. So a change in the barrier for electrons between insulators was no better than predicting none.", "caveats": ["By our own rule, a cell is partly crystallised if its cations' strongest Bragg peak is over half a perfect crystal's. Glassy ones have 0.15 to 0.4 of it, and some lie between.", "The hybrid's gaps of these glasses can miss those of real films by about 2 eV either way. Silica's is 9.9 eV against a measured 8.9 (Afanas'ev and Stesmans, 2000), and MgO's barriers on GaN are 2.3 eV for holes and 0.1 for electrons, against a measured 1.2 and 2.8 (Supardan and colleagues, 2019)."], "quench_ps": 13.8, "partly_crystallised": false, "strongest_bragg_peak_of_the_cations": 0.3, "barriers_ev": {"electrons": -1.452, "holes": 1.493}, "r2scan_gap_at_one_k_point_ev": 0.093, "largest_force_left_ev_angstrom": 0.093, "structure_from_learned_potential": {"lattice_angstrom": [[9.228, 5.328, 0.0], [-9.228, 5.328, 0.0], [0.0, 0.0, 52.44]], "sites_fractional": [["Si", 0.997, 0.5011, 0.5238], ["Si", 0.1963, 0.8434, 0.5237], ["Si", 0.003, 0.0031, 0.5282], ["Si", 0.1691, 0.344, 0.5247], ["Si", 0.3547, 0.6719, 0.5211], ["Si", 0.3295, 0.1768, 0.5148], ["Si", 0.4995, 0.5283, 0.5206], ["Si", 0.6469, 0.8163, 0.5212], ["Si", 0.4763, 0.9884, 0.5221], ["Si", 0.6514, 0.3273, 0.5245], ["Si", 0.8303, 0.6629, 0.5247], ["Si", 0.827, 0.1643, 0.5261], ["C", 0.1737, 0.6664, 0.512], ["C", 0.3324, 0.0133, 0.5074], ["C", 0.1595, 0.1703, 0.5115], ["C", 0.3277, 0.4991, 0.508], ["C", 0.5003, 0.8417, 0.5077], ["C", 0.497, 0.3469, 0.5114], ["C", 0.6743, 0.6703, 0.5084], ["C", 0.8278, 0.9939, 0.5144], ["C", 0.6565, 0.1611, 0.513], ["C", 0.8265, 0.4953, 0.5117], ["C", 0.0087, 0.8345, 0.5151], ["C", 0.9951, 0.3316, 0.5121], ["Si", 0.1676, 0.666, 0.4752], ["Si", 0.3329, 0.0013, 0.4726], ["Si", 0.1638, 0.1666, 0.4745], ["Si", 0.3316, 0.4994, 0.4734], ["Si", 0.5005, 0.8351, 0.4732], ["Si", 0.5008, 0.3369, 0.4742], ["Si", 0.6685, 0.6673, 0.4735], ["Si", 0.8322, 0.9984, 0.4762], ["Si", 0.6656, 0.1654, 0.4758], ["Si", 0.832, 0.4988, 0.4755], ["Si", 0.0017, 0.8336, 0.4765], ["Si", 0.9989, 0.333, 0.4757], ["C", 0.1667, 0.5, 0.4627], ["C", 0.3333, 0.8333, 0.4627], ["C", 0.1667, 1.0, 0.4627], ["C", 0.3333, 0.3333, 0.4627], ["C", 0.5, 0.6667, 0.4627], ["C", 0.5, 0.1667, 0.4627], ["C", 0.6667, 0.5, 0.4627], ["C", 0.8333, 0.8333, 0.4627], ["C", 0.6667, 1.0, 0.4627], ["C", 0.8333, 0.3333, 0.4627], ["C", 0.0, 0.6667, 0.4627], ["C", 0.0, 0.1667, 0.4627], ["Si", 0.1667, 0.5, 0.4266], ["Si", 0.3333, 0.8333, 0.4266], ["Si", 0.1667, 1.0, 0.4266], ["Si", 0.3333, 0.3333, 0.4266], ["Si", 0.5, 0.6667, 0.4266], ["Si", 0.5, 0.1667, 0.4266], ["Si", 0.6667, 0.5, 0.4266], ["Si", 0.8333, 0.8333, 0.4266], ["Si", 0.6667, 1.0, 0.4266], ["Si", 0.8333, 0.3333, 0.4266], ["Si", 0.0, 0.6667, 0.4266], ["Si", 0.0, 0.1667, 0.4266], ["C", 0.1667, 0.6667, 0.4145], ["C", 0.3333, 0.0, 0.4145], ["C", 0.1667, 0.1667, 0.4145], ["C", 0.3333, 0.5, 0.4145], ["C", 0.5, 0.8333, 0.4145], ["C", 0.5, 0.3333, 0.4145], ["C", 0.6667, 0.6667, 0.4145], ["C", 0.8333, 0.0, 0.4145], ["C", 0.6667, 0.1667, 0.4145], ["C", 0.8333, 0.5, 0.4145], ["C", 0.0, 0.8333, 0.4145], ["C", 0.0, 0.3333, 0.4145], ["Si", 0.1667, 0.6667, 0.3785], ["Si", 0.3333, 0.0, 0.3785], ["Si", 0.1667, 0.1667, 0.3785], ["Si", 0.3333, 0.5, 0.3785], ["Si", 0.5, 0.8333, 0.3785], ["Si", 0.5, 0.3333, 0.3785], ["Si", 0.6667, 0.6667, 0.3785], ["Si", 0.8333, 0.0, 0.3785], ["Si", 0.6667, 0.1667, 0.3785], ["Si", 0.8333, 0.5, 0.3785], ["Si", 0.0, 0.8333, 0.3785], ["Si", 0.0, 0.3333, 0.3785], ["C", 1.0, 0.5, 0.3666], ["C", 0.1667, 0.8333, 0.3666], ["C", 0.0, 0.0, 0.3666], ["C", 0.1667, 0.3333, 0.3666], ["C", 0.3333, 0.6667, 0.3666], ["C", 0.3333, 0.1667, 0.3666], ["C", 0.5, 0.5, 0.3666], ["C", 0.6667, 0.8333, 0.3666], ["C", 0.5, 1.0, 0.3666], ["C", 0.6667, 0.3333, 0.3666], ["C", 0.8333, 0.6667, 0.3666], ["C", 0.8333, 0.1667, 0.3666], ["Si", 1.0, 0.5, 0.3305], ["Si", 0.1667, 0.8333, 0.3305], ["Si", 0.0, 0.0, 0.3305], ["Si", 0.1667, 0.3333, 0.3305], ["Si", 0.3333, 0.6667, 0.3305], ["Si", 0.3333, 0.1667, 0.3305], ["Si", 0.5, 0.5, 0.3305], ["Si", 0.6667, 0.8333, 0.3305], ["Si", 0.5, 1.0, 0.3305], ["Si", 0.6667, 0.3333, 0.3305], ["Si", 0.8333, 0.6667, 0.3305], ["Si", 0.8333, 0.1667, 0.3305], ["C", 0.1667, 0.6667, 0.3185], ["C", 0.3333, 0.0, 0.3185], ["C", 0.1667, 0.1667, 0.3185], ["C", 0.3333, 0.5, 0.3185], ["C", 0.5, 0.8333, 0.3185], ["C", 0.5, 0.3333, 0.3185], ["C", 0.6667, 0.6667, 0.3185], ["C", 0.8333, 0.0, 0.3185], ["C", 0.6667, 0.1667, 0.3185], ["C", 0.8333, 0.5, 0.3185], ["C", 0.0, 0.8333, 0.3185], ["C", 0.0, 0.3333, 0.3185], ["H", 0.1667, 0.6667, 0.2981], ["H", 0.3333, 0.0, 0.2981], ["H", 0.1667, 0.1667, 0.2981], ["H", 0.3333, 0.5, 0.2981], ["H", 0.5, 0.8333, 0.2981], ["H", 0.5, 0.3333, 0.2981], ["H", 0.6667, 0.6667, 0.2981], ["H", 0.8333, 0.0, 0.2981], ["H", 0.6667, 0.1667, 0.2981], ["H", 0.8333, 0.5, 0.2981], ["H", 0.0, 0.8333, 0.2981], ["H", 0.0, 0.3333, 0.2981], ["Si", 0.9962, 0.496, 0.0005], ["Si", 0.1624, 0.8285, 0.9999], ["Si", 0.0059, 0.9998, 0.0002], ["Si", 0.1582, 0.3255, 0.998], ["Si", 0.3316, 0.662, 0.9989], ["Si", 0.3326, 0.1621, 0.9999], ["Si", 0.4991, 0.503, 0.9979], ["Si", 0.685, 0.8458, 0.9958], ["Si", 0.5015, 0.9968, 0.9994], ["Si", 0.6643, 0.3356, 0.9986], ["Si", 0.8339, 0.6649, 0.999], ["Si", 0.8313, 0.1727, 0.002], ["C", 0.166, 0.6642, 0.012], ["C", 0.3327, 0.9955, 0.0119], ["C", 0.1689, 0.1666, 0.012], ["C", 0.3284, 0.4949, 0.0108], ["C", 0.5046, 0.8307, 0.01], ["C", 0.4981, 0.3341, 0.011], ["C", 0.6687, 0.6702, 0.0102], ["C", 0.8402, 0.0071, 0.0119], ["C", 0.6625, 0.1671, 0.0123], ["C", 0.8314, 0.4987, 0.0121], ["C", 0.9987, 0.8312, 0.0121], ["C", 0.0001, 0.3336, 0.0128], ["Si", 0.1669, 0.6664, 0.0478], ["Si", 0.3333, 0.9991, 0.0478], ["Si", 0.1673, 0.1672, 0.0478], ["Si", 0.3322, 0.4987, 0.0471], ["Si", 0.5014, 0.8324, 0.0468], ["Si", 0.4998, 0.3338, 0.0473], ["Si", 0.6668, 0.6677, 0.0468], ["Si", 0.8341, 0.0006, 0.0477], ["Si", 0.6655, 0.1669, 0.048], ["Si", 0.8326, 0.4997, 0.0478], ["Si", 0.9995, 0.8327, 0.0479], ["Si", 0.0007, 0.3336, 0.0482], ["C", 0.1667, 0.5, 0.0599], ["C", 0.3333, 0.8333, 0.0599], ["C", 0.1667, 1.0, 0.0599], ["C", 0.3333, 0.3333, 0.0599], ["C", 0.5, 0.6667, 0.0599], ["C", 0.5, 0.1667, 0.0599], ["C", 0.6667, 0.5, 0.0599], ["C", 0.8333, 0.8333, 0.0599], ["C", 0.6667, 1.0, 0.0599], ["C", 0.8333, 0.3333, 0.0599], ["C", 0.0, 0.6667, 0.0599], ["C", 0.0, 0.1667, 0.0599], ["Si", 0.1667, 0.5, 0.096], ["Si", 0.3333, 0.8333, 0.096], ["Si", 0.1667, 1.0, 0.096], ["Si", 0.3333, 0.3333, 0.096], ["Si", 0.5, 0.6667, 0.096], ["Si", 0.5, 0.1667, 0.096], ["Si", 0.6667, 0.5, 0.096], ["Si", 0.8333, 0.8333, 0.096], ["Si", 0.6667, 1.0, 0.096], ["Si", 0.8333, 0.3333, 0.096], ["Si", 0.0, 0.6667, 0.096], ["Si", 0.0, 0.1667, 0.096], ["C", 0.1667, 0.6667, 0.1081], ["C", 0.3333, 0.0, 0.1081], ["C", 0.1667, 0.1667, 0.1081], ["C", 0.3333, 0.5, 0.1081], ["C", 0.5, 0.8333, 0.1081], ["C", 0.5, 0.3333, 0.1081], ["C", 0.6667, 0.6667, 0.1081], ["C", 0.8333, 0.0, 0.1081], ["C", 0.6667, 0.1667, 0.1081], ["C", 0.8333, 0.5, 0.1081], ["C", 0.0, 0.8333, 0.1081], ["C", 0.0, 0.3333, 0.1081], ["Si", 0.1667, 0.6667, 0.1441], ["Si", 0.3333, 0.0, 0.1441], ["Si", 0.1667, 0.1667, 0.1441], ["Si", 0.3333, 0.5, 0.1441], ["Si", 0.5, 0.8333, 0.1441], ["Si", 0.5, 0.3333, 0.1441], ["Si", 0.6667, 0.6667, 0.1441], ["Si", 0.8333, 0.0, 0.1441], ["Si", 0.6667, 0.1667, 0.1441], ["Si", 0.8333, 0.5, 0.1441], ["Si", 0.0, 0.8333, 0.1441], ["Si", 0.0, 0.3333, 0.1441], ["C", 1.0, 0.5, 0.1559], ["C", 0.1667, 0.8333, 0.1559], ["C", 0.0, 0.0, 0.1559], ["C", 0.1667, 0.3333, 0.1559], ["C", 0.3333, 0.6667, 0.1559], ["C", 0.3333, 0.1667, 0.1559], ["C", 0.5, 0.5, 0.1559], ["C", 0.6667, 0.8333, 0.1559], ["C", 0.5, 1.0, 0.1559], ["C", 0.6667, 0.3333, 0.1559], ["C", 0.8333, 0.6667, 0.1559], ["C", 0.8333, 0.1667, 0.1559], ["Si", 1.0, 0.5, 0.1921], ["Si", 0.1667, 0.8333, 0.1921], ["Si", 0.0, 0.0, 0.1921], ["Si", 0.1667, 0.3333, 0.1921], ["Si", 0.3333, 0.6667, 0.1921], ["Si", 0.3333, 0.1667, 0.1921], ["Si", 0.5, 0.5, 0.1921], ["Si", 0.6667, 0.8333, 0.1921], ["Si", 0.5, 1.0, 0.1921], ["Si", 0.6667, 0.3333, 0.1921], ["Si", 0.8333, 0.6667, 0.1921], ["Si", 0.8333, 0.1667, 0.1921], ["C", 0.1667, 0.6667, 0.2041], ["C", 0.3333, 0.0, 0.2041], ["C", 0.1667, 0.1667, 0.2041], ["C", 0.3333, 0.5, 0.2041], ["C", 0.5, 0.8333, 0.2041], ["C", 0.5, 0.3333, 0.2041], ["C", 0.6667, 0.6667, 0.2041], ["C", 0.8333, 0.0, 0.2041], ["C", 0.6667, 0.1667, 0.2041], ["C", 0.8333, 0.5, 0.2041], ["C", 0.0, 0.8333, 0.2041], ["C", 0.0, 0.3333, 0.2041], ["H", 0.1667, 0.6667, 0.2245], ["H", 0.3333, 0.0, 0.2245], ["H", 0.1667, 0.1667, 0.2245], ["H", 0.3333, 0.5, 0.2245], ["H", 0.5, 0.8333, 0.2245], ["H", 0.5, 0.3333, 0.2245], ["H", 0.6667, 0.6667, 0.2245], ["H", 0.8333, 0.0, 0.2245], ["H", 0.6667, 0.1667, 0.2245], ["H", 0.8333, 0.5, 0.2245], ["H", 0.0, 0.8333, 0.2245], ["H", 0.0, 0.3333, 0.2245], ["Hf", 0.3397, 0.9776, 0.948], ["N", 0.6651, 0.341, 0.9661], ["O", 0.8416, 0.6595, 0.968], ["N", 0.1245, 0.6219, 0.6752], ["Ba", 0.9334, 0.617, 0.6427], ["O", 0.2934, 0.807, 0.9237], ["Hf", 0.9106, 0.0881, 0.9504], ["Ba", 0.7936, 0.3786, 0.5854], ["O", 0.3712, 0.2576, 0.7166], ["N", 0.967, 0.5481, 0.7524], ["Ba", 0.9617, 0.8375, 0.93], ["O", 0.8249, 0.1662, 0.5572], ["N", 0.6156, 0.9177, 0.766], ["Hf", 0.3888, 0.152, 0.8172], ["Hf", 0.5815, 0.0896, 0.773], ["O", 0.3075, 0.0635, 0.6715], ["O", 0.7365, 0.3323, 0.9154], ["Ba", 0.0621, 0.0539, 0.65], ["O", 0.7419, 0.6396, 0.7747], ["O", 0.2452, 0.9997, 0.8415], ["N", 0.2009, 0.4188, 0.7634], ["Ba", 0.6524, 0.72, 0.649], ["O", 0.0332, 0.1189, 0.917], ["O", 0.9867, 0.319, 0.6069], ["Hf", 0.6602, 0.1778, 0.9454], ["N", 0.5347, 0.12, 0.7363], ["N", 0.6441, 0.3294, 0.683], ["O", 0.7815, 0.9439, 0.6214], ["Hf", 0.9815, 0.3797, 0.7676], ["O", 0.5417, 0.2618, 0.8407], ["Ba", 0.9061, 0.8109, 0.5915], ["O", 0.9811, 0.5949, 0.9231], ["O", 0.0423, 0.8944, 0.7529], ["O", 0.4637, 0.1296, 0.9228], ["N", 0.3467, 0.8926, 0.5476], ["Ba", 0.1796, 0.4399, 0.6403], ["O", 0.3243, 0.1407, 0.9687], ["O", 0.264, 0.2467, 0.8126], ["N", 0.2018, 0.3751, 0.5562], ["Ba", 0.0925, 0.8314, 0.7011], ["Ba", 0.2179, 0.7561, 0.8287], ["Hf", 0.4789, 0.1517, 0.697], ["Ba", 0.3349, 0.7263, 0.7597], ["O", 0.0208, 0.0034, 0.9692], ["Hf", 0.8812, 0.2195, 0.8219], ["Hf", 0.2466, 0.4227, 0.8002], ["O", 0.3144, 0.6484, 0.9674], ["O", 0.3885, 0.9822, 0.7946], ["Ba", 0.7419, 0.445, 0.8137], ["N", 0.7859, 0.2332, 0.7888], ["N", 0.0584, 0.4025, 0.8102], ["N", 0.2292, 0.2425, 0.6063], ["Ba", 0.3376, 0.3147, 0.9374], ["O", 0.7681, 0.1012, 0.9231], ["O", 0.827, 0.1922, 0.9704], ["O", 0.4029, 0.6641, 0.6154], ["O", 0.9949, 0.5158, 0.5542], ["Ba", 0.6994, 0.013, 0.7155], ["O", 0.547, 0.0105, 0.6813], ["Ba", 0.6276, 0.4269, 0.7386], ["O", 0.6914, 0.6014, 0.9204], ["Hf", 0.774, 0.5053, 0.9395], ["Ba", 0.0842, 0.086, 0.8551], ["O", 0.1412, 0.813, 0.6082], ["Hf", 0.0733, 0.2244, 0.5819], ["O", 0.8965, 0.0415, 0.819], ["Ba", 0.5374, 0.7293, 0.936], ["Ba", 0.4973, 0.2891, 0.6386], ["O", 0.5615, 0.1211, 0.6123], ["Ba", 0.5759, 0.1438, 0.8809], ["N", 0.0278, 0.033, 0.5601], ["Ba", 0.4651, 0.4978, 0.5853], ["Ba", 0.2887, 0.129, 0.757], ["Ba", 0.6446, 0.7742, 0.8042], ["Ba", 0.3111, 0.0634, 0.5839], ["O", 0.1262, 0.2951, 0.9671], ["N", 0.1547, 0.8188, 0.9671], ["O", 0.9304, 0.2389, 0.7381], ["Ba", 0.9062, 0.0333, 0.7684], ["O", 0.0003, 0.7044, 0.8066], ["O", 0.3785, 0.6346, 0.8049], ["O", 0.8308, 0.2423, 0.8566], ["O", 0.792, 0.6472, 0.5547], ["Hf", 0.1467, 0.6539, 0.9485], ["Ba", 0.1857, 0.3418, 0.7113], ["Ba", 0.7665, 0.1489, 0.6451], ["O", 0.9931, 0.4898, 0.9695], ["O", 0.5217, 0.269, 0.7857], ["Ba", 0.9587, 0.3394, 0.902], ["O", 0.6012, 0.2979, 0.5541], ["N", 0.5007, 0.6745, 0.5436], ["Ba", 0.3396, 0.8538, 0.648], ["N", 0.7337, 0.8893, 0.9641], ["O", 0.4914, 0.5091, 0.9672], ["O", 0.6729, 0.5412, 0.6191], ["Ba", 0.9142, 0.4189, 0.7001], ["Hf", 0.9495, 0.7061, 0.7711], ["Ba", 0.2174, 0.6523, 0.5806], ["N", 0.5079, 0.9995, 0.9664], ["O", 0.9991, 0.2361, 0.6756], ["N", 0.9141, 0.7979, 0.6675], ["Ba", 0.6214, 0.9497, 0.5855]]}, "structure_after_r2scan": {"lattice_angstrom": [[9.228, 5.328, 0.0], [-9.228, 5.328, 0.0], [0.0, 0.0, 52.44]], "sites_fractional": [["Si", 0.0006, 0.5047, 0.5248], ["Si", 0.1954, 0.8421, 0.5236], ["Si", 0.0023, 0.0015, 0.5281], ["Si", 0.1723, 0.342, 0.5253], ["Si", 0.3539, 0.671, 0.5203], ["Si", 0.3292, 0.1745, 0.5156], ["Si", 0.4989, 0.5268, 0.5205], ["Si", 0.6473, 0.8153, 0.5206], ["Si", 0.4765, 0.9875, 0.5219], ["Si", 0.6554, 0.3288, 0.5255], ["Si", 0.8279, 0.6637, 0.5248], ["Si", 0.8263, 0.1631, 0.5258], ["C", 0.1735, 0.666, 0.5118], ["C", 0.3322, 0.0125, 0.5075], ["C", 0.1598, 0.1687, 0.5116], ["C", 0.3273, 0.4977, 0.508], ["C", 0.5009, 0.8416, 0.5077], ["C", 0.4982, 0.3451, 0.5124], ["C", 0.6736, 0.6693, 0.5081], ["C", 0.8282, 0.9938, 0.5143], ["C", 0.6571, 0.162, 0.5131], ["C", 0.8286, 0.4967, 0.5127], ["C", 0.0075, 0.8335, 0.5153], ["C", 0.9973, 0.333, 0.5132], ["Si", 0.1675, 0.6656, 0.4751], ["Si", 0.3328, 0.0014, 0.4727], ["Si", 0.1641, 0.1663, 0.4747], ["Si", 0.3313, 0.4991, 0.4734], ["Si", 0.5009, 0.8354, 0.4731], ["Si", 0.5006, 0.3365, 0.4744], ["Si", 0.6684, 0.6671, 0.4734], ["Si", 0.8319, 0.9978, 0.4761], ["Si", 0.6653, 0.1655, 0.4758], ["Si", 0.8324, 0.4987, 0.4759], ["Si", 0.0018, 0.8331, 0.4765], ["Si", 0.9995, 0.3334, 0.4762], ["C", 0.1667, 0.5, 0.4627], ["C", 0.3333, 0.8333, 0.4627], ["C", 0.1667, 1.0, 0.4627], ["C", 0.3333, 0.3333, 0.4627], ["C", 0.5, 0.6667, 0.4627], ["C", 0.5, 0.1667, 0.4627], ["C", 0.6667, 0.5, 0.4627], ["C", 0.8333, 0.8333, 0.4627], ["C", 0.6667, 1.0, 0.4627], ["C", 0.8333, 0.3333, 0.4627], ["C", 0.0, 0.6667, 0.4627], ["C", 0.0, 0.1667, 0.4627], ["Si", 0.1667, 0.5, 0.4266], ["Si", 0.3333, 0.8333, 0.4266], ["Si", 0.1667, 1.0, 0.4266], ["Si", 0.3333, 0.3333, 0.4266], ["Si", 0.5, 0.6667, 0.4266], ["Si", 0.5, 0.1667, 0.4266], ["Si", 0.6667, 0.5, 0.4266], ["Si", 0.8333, 0.8333, 0.4266], ["Si", 0.6667, 1.0, 0.4266], ["Si", 0.8333, 0.3333, 0.4266], ["Si", 0.0, 0.6667, 0.4266], ["Si", 0.0, 0.1667, 0.4266], ["C", 0.1667, 0.6667, 0.4145], ["C", 0.3333, 0.0, 0.4145], ["C", 0.1667, 0.1667, 0.4145], ["C", 0.3333, 0.5, 0.4145], ["C", 0.5, 0.8333, 0.4145], ["C", 0.5, 0.3333, 0.4145], ["C", 0.6667, 0.6667, 0.4145], ["C", 0.8333, 0.0, 0.4145], ["C", 0.6667, 0.1667, 0.4145], ["C", 0.8333, 0.5, 0.4145], ["C", 0.0, 0.8333, 0.4145], ["C", 0.0, 0.3333, 0.4145], ["Si", 0.1667, 0.6667, 0.3785], ["Si", 0.3333, 0.0, 0.3785], ["Si", 0.1667, 0.1667, 0.3785], ["Si", 0.3333, 0.5, 0.3785], ["Si", 0.5, 0.8333, 0.3785], ["Si", 0.5, 0.3333, 0.3785], ["Si", 0.6667, 0.6667, 0.3785], ["Si", 0.8333, 0.0, 0.3785], ["Si", 0.6667, 0.1667, 0.3785], ["Si", 0.8333, 0.5, 0.3785], ["Si", 0.0, 0.8333, 0.3785], ["Si", 0.0, 0.3333, 0.3785], ["C", 1.0, 0.5, 0.3666], ["C", 0.1667, 0.8333, 0.3666], ["C", 0.0, 0.0, 0.3666], ["C", 0.1667, 0.3333, 0.3666], ["C", 0.3333, 0.6667, 0.3666], ["C", 0.3333, 0.1667, 0.3666], ["C", 0.5, 0.5, 0.3666], ["C", 0.6667, 0.8333, 0.3666], ["C", 0.5, 1.0, 0.3666], ["C", 0.6667, 0.3333, 0.3666], ["C", 0.8333, 0.6667, 0.3666], ["C", 0.8333, 0.1667, 0.3666], ["Si", 1.0, 0.5, 0.3305], ["Si", 0.1667, 0.8333, 0.3305], ["Si", 0.0, 0.0, 0.3305], ["Si", 0.1667, 0.3333, 0.3305], ["Si", 0.3333, 0.6667, 0.3305], ["Si", 0.3333, 0.1667, 0.3305], ["Si", 0.5, 0.5, 0.3305], ["Si", 0.6667, 0.8333, 0.3305], ["Si", 0.5, 1.0, 0.3305], ["Si", 0.6667, 0.3333, 0.3305], ["Si", 0.8333, 0.6667, 0.3305], ["Si", 0.8333, 0.1667, 0.3305], ["C", 0.1667, 0.6667, 0.3185], ["C", 0.3333, 0.0, 0.3185], ["C", 0.1667, 0.1667, 0.3185], ["C", 0.3333, 0.5, 0.3185], ["C", 0.5, 0.8333, 0.3185], ["C", 0.5, 0.3333, 0.3185], ["C", 0.6667, 0.6667, 0.3185], ["C", 0.8333, 0.0, 0.3185], ["C", 0.6667, 0.1667, 0.3185], ["C", 0.8333, 0.5, 0.3185], ["C", 0.0, 0.8333, 0.3185], ["C", 0.0, 0.3333, 0.3185], ["H", 0.1667, 0.6667, 0.2981], ["H", 0.3333, 0.0, 0.2981], ["H", 0.1667, 0.1667, 0.2981], ["H", 0.3333, 0.5, 0.2981], ["H", 0.5, 0.8333, 0.2981], ["H", 0.5, 0.3333, 0.2981], ["H", 0.6667, 0.6667, 0.2981], ["H", 0.8333, 0.0, 0.2981], ["H", 0.6667, 0.1667, 0.2981], ["H", 0.8333, 0.5, 0.2981], ["H", 0.0, 0.8333, 0.2981], ["H", 0.0, 0.3333, 0.2981], ["Si", 0.9966, 0.4964, 0.0006], ["Si", 0.1628, 0.829, 0.0001], ["Si", 0.0057, 0.9991, 0.0009], ["Si", 0.1581, 0.3247, 0.9984], ["Si", 0.3313, 0.6613, 0.9994], ["Si", 0.3328, 0.1625, 0.0002], ["Si", 0.499, 0.5025, 0.9985], ["Si", 0.6853, 0.8453, 0.9965], ["Si", 0.5017, 0.997, 0.9996], ["Si", 0.665, 0.3351, 0.999], ["Si", 0.8332, 0.6635, 0.9995], ["Si", 0.8318, 0.1718, 0.0024], ["C", 0.1662, 0.6644, 0.0119], ["C", 0.3331, 0.9959, 0.0118], ["C", 0.1691, 0.1662, 0.0121], ["C", 0.3283, 0.4943, 0.0108], ["C", 0.5042, 0.8302, 0.0099], ["C", 0.4984, 0.3339, 0.011], ["C", 0.6685, 0.6693, 0.0105], ["C", 0.8405, 0.0068, 0.0122], ["C", 0.6632, 0.1665, 0.0124], ["C", 0.8318, 0.4982, 0.0122], ["C", 0.9983, 0.8302, 0.0122], ["C", 0.0003, 0.3338, 0.0126], ["Si", 0.1666, 0.6663, 0.0479], ["Si", 0.3333, 0.999, 0.0479], ["Si", 0.1673, 0.1673, 0.0479], ["Si", 0.3319, 0.4983, 0.0473], ["Si", 0.5013, 0.8323, 0.047], ["Si", 0.4998, 0.3337, 0.0474], ["Si", 0.6668, 0.6676, 0.047], ["Si", 0.8342, 0.0006, 0.048], ["Si", 0.6655, 0.1668, 0.0481], ["Si", 0.8327, 0.4996, 0.0479], ["Si", 0.9995, 0.8325, 0.048], ["Si", 0.0008, 0.3338, 0.0483], ["C", 0.1667, 0.5, 0.0599], ["C", 0.3333, 0.8333, 0.0599], ["C", 0.1667, 1.0, 0.0599], ["C", 0.3333, 0.3333, 0.0599], ["C", 0.5, 0.6667, 0.0599], ["C", 0.5, 0.1667, 0.0599], ["C", 0.6667, 0.5, 0.0599], ["C", 0.8333, 0.8333, 0.0599], ["C", 0.6667, 1.0, 0.0599], ["C", 0.8333, 0.3333, 0.0599], ["C", 0.0, 0.6667, 0.0599], ["C", 0.0, 0.1667, 0.0599], ["Si", 0.1667, 0.5, 0.096], ["Si", 0.3333, 0.8333, 0.096], ["Si", 0.1667, 1.0, 0.096], ["Si", 0.3333, 0.3333, 0.096], ["Si", 0.5, 0.6667, 0.096], ["Si", 0.5, 0.1667, 0.096], ["Si", 0.6667, 0.5, 0.096], ["Si", 0.8333, 0.8333, 0.096], ["Si", 0.6667, 1.0, 0.096], ["Si", 0.8333, 0.3333, 0.096], ["Si", 0.0, 0.6667, 0.096], ["Si", 0.0, 0.1667, 0.096], ["C", 0.1667, 0.6667, 0.1081], ["C", 0.3333, 0.0, 0.1081], ["C", 0.1667, 0.1667, 0.1081], ["C", 0.3333, 0.5, 0.1081], ["C", 0.5, 0.8333, 0.1081], ["C", 0.5, 0.3333, 0.1081], ["C", 0.6667, 0.6667, 0.1081], ["C", 0.8333, 0.0, 0.1081], ["C", 0.6667, 0.1667, 0.1081], ["C", 0.8333, 0.5, 0.1081], ["C", 0.0, 0.8333, 0.1081], ["C", 0.0, 0.3333, 0.1081], ["Si", 0.1667, 0.6667, 0.1441], ["Si", 0.3333, 0.0, 0.1441], ["Si", 0.1667, 0.1667, 0.1441], ["Si", 0.3333, 0.5, 0.1441], ["Si", 0.5, 0.8333, 0.1441], ["Si", 0.5, 0.3333, 0.1441], ["Si", 0.6667, 0.6667, 0.1441], ["Si", 0.8333, 0.0, 0.1441], ["Si", 0.6667, 0.1667, 0.1441], ["Si", 0.8333, 0.5, 0.1441], ["Si", 0.0, 0.8333, 0.1441], ["Si", 0.0, 0.3333, 0.1441], ["C", 1.0, 0.5, 0.1559], ["C", 0.1667, 0.8333, 0.1559], ["C", 0.0, 0.0, 0.1559], ["C", 0.1667, 0.3333, 0.1559], ["C", 0.3333, 0.6667, 0.1559], ["C", 0.3333, 0.1667, 0.1559], ["C", 0.5, 0.5, 0.1559], ["C", 0.6667, 0.8333, 0.1559], ["C", 0.5, 1.0, 0.1559], ["C", 0.6667, 0.3333, 0.1559], ["C", 0.8333, 0.6667, 0.1559], ["C", 0.8333, 0.1667, 0.1559], ["Si", 1.0, 0.5, 0.1921], ["Si", 0.1667, 0.8333, 0.1921], ["Si", 0.0, 0.0, 0.1921], ["Si", 0.1667, 0.3333, 0.1921], ["Si", 0.3333, 0.6667, 0.1921], ["Si", 0.3333, 0.1667, 0.1921], ["Si", 0.5, 0.5, 0.1921], ["Si", 0.6667, 0.8333, 0.1921], ["Si", 0.5, 1.0, 0.1921], ["Si", 0.6667, 0.3333, 0.1921], ["Si", 0.8333, 0.6667, 0.1921], ["Si", 0.8333, 0.1667, 0.1921], ["C", 0.1667, 0.6667, 0.2041], ["C", 0.3333, 0.0, 0.2041], ["C", 0.1667, 0.1667, 0.2041], ["C", 0.3333, 0.5, 0.2041], ["C", 0.5, 0.8333, 0.2041], ["C", 0.5, 0.3333, 0.2041], ["C", 0.6667, 0.6667, 0.2041], ["C", 0.8333, 0.0, 0.2041], ["C", 0.6667, 0.1667, 0.2041], ["C", 0.8333, 0.5, 0.2041], ["C", 0.0, 0.8333, 0.2041], ["C", 0.0, 0.3333, 0.2041], ["H", 0.1667, 0.6667, 0.2245], ["H", 0.3333, 0.0, 0.2245], ["H", 0.1667, 0.1667, 0.2245], ["H", 0.3333, 0.5, 0.2245], ["H", 0.5, 0.8333, 0.2245], ["H", 0.5, 0.3333, 0.2245], ["H", 0.6667, 0.6667, 0.2245], ["H", 0.8333, 0.0, 0.2245], ["H", 0.6667, 0.1667, 0.2245], ["H", 0.8333, 0.5, 0.2245], ["H", 0.0, 0.8333, 0.2245], ["H", 0.0, 0.3333, 0.2245], ["Hf", 0.341, 0.9809, 0.9481], ["N", 0.6674, 0.3379, 0.9663], ["O", 0.8386, 0.6553, 0.9683], ["N", 0.1587, 0.601, 0.6745], ["Ba", 0.9877, 0.6072, 0.6411], ["O", 0.2975, 0.8083, 0.9239], ["Hf", 0.9251, 0.098, 0.9505], ["Ba", 0.8208, 0.3518, 0.5861], ["O", 0.3986, 0.209, 0.721], ["N", 0.9815, 0.5076, 0.7541], ["Ba", 0.9567, 0.8337, 0.932], ["O", 0.8139, 0.1567, 0.5569], ["N", 0.662, 0.891, 0.7734], ["Hf", 0.4123, 0.1291, 0.8196], ["Hf", 0.6185, 0.0601, 0.778], ["O", 0.3535, 0.0374, 0.6736], ["O", 0.7368, 0.3276, 0.9159], ["Ba", 0.1144, 0.031, 0.6496], ["O", 0.7697, 0.603, 0.7808], ["O", 0.2873, 0.9837, 0.8467], ["N", 0.2374, 0.4132, 0.7656], ["Ba", 0.6974, 0.6993, 0.6484], ["O", 0.0475, 0.1144, 0.9156], ["O", 0.0182, 0.2929, 0.609], ["Hf", 0.6662, 0.1761, 0.9462], ["N", 0.5671, 0.076, 0.7408], ["N", 0.6796, 0.2996, 0.6885], ["O", 0.8332, 0.9217, 0.6215], ["Hf", 0.0132, 0.3519, 0.7699], ["O", 0.5427, 0.2686, 0.8437], ["Ba", 0.9614, 0.8004, 0.5883], ["O", 0.9837, 0.5942, 0.9227], ["O", 0.0581, 0.8579, 0.7554], ["O", 0.4573, 0.1321, 0.9222], ["N", 0.3442, 0.8868, 0.5471], ["Ba", 0.2284, 0.4241, 0.6409], ["O", 0.3243, 0.1409, 0.9689], ["O", 0.2816, 0.2004, 0.8072], ["N", 0.2171, 0.3696, 0.5569], ["Ba", 0.1303, 0.8027, 0.7017], ["Ba", 0.2594, 0.7368, 0.8315], ["Hf", 0.5172, 0.1144, 0.7003], ["Ba", 0.3811, 0.7047, 0.7633], ["O", 0.0192, 0.0019, 0.9696], ["Hf", 0.9125, 0.1996, 0.8264], ["Hf", 0.2834, 0.3953, 0.8014], ["O", 0.3145, 0.6482, 0.9678], ["O", 0.4247, 0.9511, 0.7997], ["Ba", 0.7715, 0.4181, 0.8194], ["N", 0.8256, 0.208, 0.7925], ["N", 0.099, 0.3676, 0.8145], ["N", 0.2714, 0.226, 0.6061], ["Ba", 0.3508, 0.3186, 0.9375], ["O", 0.7816, 0.1058, 0.923], ["O", 0.8278, 0.1878, 0.9707], ["O", 0.4457, 0.6517, 0.6167], ["O", 0.0109, 0.5295, 0.5556], ["Ba", 0.7362, 0.976, 0.7207], ["O", 0.5937, 0.9827, 0.6851], ["Ba", 0.6567, 0.3832, 0.7432], ["O", 0.6916, 0.5969, 0.9203], ["Hf", 0.777, 0.5027, 0.9398], ["Ba", 0.1081, 0.0535, 0.8654], ["O", 0.1955, 0.8096, 0.6113], ["Hf", 0.1119, 0.2133, 0.5831], ["O", 0.9173, 0.015, 0.8297], ["Ba", 0.539, 0.7315, 0.9377], ["Ba", 0.5505, 0.2735, 0.6426], ["O", 0.6092, 0.1004, 0.6153], ["Ba", 0.5718, 0.133, 0.8822], ["N", 0.0234, 0.024, 0.5605], ["Ba", 0.5159, 0.4833, 0.5831], ["Ba", 0.3161, 0.0726, 0.7597], ["Ba", 0.6798, 0.744, 0.8108], ["Ba", 0.3765, 0.0591, 0.5869], ["O", 0.1228, 0.2898, 0.9671], ["N", 0.156, 0.8201, 0.9669], ["O", 0.9675, 0.205, 0.7422], ["Ba", 0.9467, 0.0092, 0.7762], ["O", 0.0433, 0.6775, 0.8077], ["O", 0.4147, 0.6053, 0.8091], ["O", 0.8367, 0.2602, 0.8548], ["O", 0.7857, 0.6528, 0.5549], ["Hf", 0.1507, 0.6557, 0.9487], ["Ba", 0.2206, 0.2997, 0.7155], ["Ba", 0.8178, 0.1207, 0.6463], ["O", 0.9931, 0.4929, 0.9693], ["O", 0.5613, 0.2313, 0.7895], ["Ba", 0.9605, 0.3454, 0.9012], ["O", 0.6167, 0.3084, 0.556], ["N", 0.501, 0.6731, 0.5434], ["Ba", 0.394, 0.8366, 0.6483], ["N", 0.7389, 0.8913, 0.9646], ["O", 0.4931, 0.5102, 0.9676], ["O", 0.7132, 0.5146, 0.6199], ["Ba", 0.9542, 0.3881, 0.7007], ["Hf", 0.9734, 0.6698, 0.7733], ["Ba", 0.2558, 0.6385, 0.5798], ["N", 0.5085, 0.0002, 0.9665], ["O", 0.055, 0.2209, 0.6768], ["N", 0.9571, 0.7787, 0.6685], ["Ba", 0.6799, 0.9288, 0.585]]}, "definitions": "The barrier for holes is the channel's valence edge less the insulator's, and that for electrons is the insulator's conduction edge less the channel's. By our own rule, the glass's valence edge passes over one filled level for every 20 anions, which in oxides usually puts it 0.2 to 0.7 eV under the highest, and with nitrogen can put it further. Its conduction edge passes over up to as many empty levels that are spread over fewer than ten atoms.", "run_times": ["r²SCAN and HSE06 on the channel's crystal (8 atoms): 8 s on 16 vCPUs (Intel Xeon).", "melt, quench and vibrations of the glass with PET-MAD, 6 runs (92 atoms): 1,014 to 1,491 s each on 4 vCPUs (AMD EPYC, Intel Xeon).", "r²SCAN relaxation of the glass in the DFT code, 6 runs (92 atoms): 369 to 1,462 s each on 16 vCPUs (Intel Xeon).", "levels of the glass in the DFT code, once with HSE06 and twice with dielectric-dependent PBE0, 6 runs (92 atoms): 585 to 934 s each on 16 vCPUs (Intel Xeon).", "melt and quench of the insulator on the channel with PET-MAD, 10 runs (270 atoms): 1,152 to 1,790 s each on 16 vCPUs (AMD EPYC, Intel Xeon).", "r²SCAN relaxation of the stack in the DFT code, 10 runs (366 atoms): 453 to 1,149 s each on 16 vCPUs (Intel Xeon)."]}